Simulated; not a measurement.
{"material": "amorphous SiO₂/largely crystalline HfO₂ with an oxide layer of 50% Lu and 50% Ti", "family": "dipole layers between amorphous silica and largely crystalline hafnia", "design": {"dopant": "Lu", "codopant": "Ti", "share": 50}, "added_cations_1e14_per_cm2": {"Lu": 3.63, "Ti": 3.63}, "method": "Learned potentials made this structure. NEP89 quenched the two films, and PET-MAD relaxed them, and then, with every mass set to 25 u, melted the middle of the stack at 5000 K, held it at 3200 K for 4.5 ps, cooled it to 1400 K in 9 ps and then to 100 K, and relaxed it. r²SCAN at 500 eV (PAW, Γ point, dipole correction) then relaxed it for up to 12 steps, towards 0.12 eV/Å. Atoms tagged 0 stayed where the potentials put them, and those tagged 2 moved as one body. The undoped stacks' and crystalline oxides' values were calculated beforehand in the DFT code, with the same PAW files. A threshold shift is the vacuum step of a blank, which is the same stack with a layer of HfO₂, less this stack's.", "check_against_measurements": "This method missed its check: for six elements, differences between mean shifts were 0.32 V off, where 0.25 was allowed and predicting no change gives 0.44. That supports a large change's direction, and not its size. The other quantities are unchecked. No measured shift was compared for Lu. Measured with Ti alone, in other stacks: about +0.25 V for 1 nm of its oxide (Maeng et al., Applied Physics Letters 96, 082905, 2010).", "limits": "There is no silicon channel, gate metal or fixed charge, and the layer was put at the interface by hand. The potentials have no explicit long-range electrostatics. PET-MAD's energies favour large dipoles more than r²SCAN's do, so it probably exaggerates differences between layers. The slab's free faces can set its gap. The melt's height is fixed by an assumed volume for each oxide, which the added thickness mostly repeats.", "note": "This is one small glass. Its step scatters from glass to glass by 0.6 to 1.2 V, depending on the layer, so only the mean of many is a prediction. A state's shares are as the DFT code divides it among the atoms, and another division would give other shares.", "zero_of_the_shifts": "The blank only adds HfO₂ to HfO₂, which should shift nothing, yet its vacuum step lies 0.26 ± 0.05 V from that of the stack with no layer, for an unknown cause. So the zero of these shifts is unsure by about that much, and those from the blank were mostly more negative than the measured ones. This layer's mean shift is negative from the blank and positive from the stack with no layer, so the calculation doesn't show which way it moves a threshold.", "threshold_shift_of_all_cells_V": {"mean": -0.128, "standard_error": 0.069, "cells": 127, "mean_from_the_stack_with_no_layer": 0.135}, "r2SCAN": {"vacuum_step_hafnia_less_silica_eV": -3.061, "slab_gap_eV": 1.973, "highest_filled_state_shares": {"O": 0.93, "Si": 0.03, "Hf": 0.0, "Lu": 0.04, "Ti": 0.0}, "lowest_empty_state_shares": {"O": 0.2, "Si": 0.0, "Hf": 0.05, "Lu": 0.0, "Ti": 0.75}, "threshold_shift_V": 1.795, "largest_force_left_eV_per_angstrom": 0.081, "dopants": {"Lu": {"effective_coordination_number": 5.48, "oxygen_bond_angstrom": 2.194, "share_of_its_oxygens_on_Si": 0.6, "share_of_its_oxygens_on_Hf": 0.5}, "Ti": {"effective_coordination_number": 4.91, "oxygen_bond_angstrom": 1.914, "share_of_its_oxygens_on_Si": 0.25, "share_of_its_oxygens_on_Hf": 0.8}}, "Si_O_Si_bridges": 40, "oxygens_on_one_Si": 17, "O_O_bonds": 0}, "structure_from_the_learned_potentials": {"cell_angstrom": [10.5, 10.5, 29.0], "elements": "O O Si O O O O O O Si Si O Si Si Si O O O Si O O O Si O O O Si Si O O Si O O O Si O Si O O Si O O O O O Si O Si O Si Si O O Si Si Si O O O O O Si O O O O Si Si O O O O Hf O O Hf Hf O O Hf O O O Hf O O O O O O O O O Hf O O O Hf Hf O O Hf O Hf O O Hf O Hf O Hf O O O Hf O Hf Hf O O O O O Hf Hf O Hf Hf Hf Hf O O O O O O Hf O O O O Hf O O O O Lu O O O Ti O Lu O O Ti Ti O Lu O Lu O O O O Ti", "tags": "0111101110000010111110111110000101101110001000100110001101101110110101012112212111112221121122221122211112222121211112222211211211111122112222221111111111111111111111", "positions_angstrom": [[4.499, 5.243, 8.082], [1.964, 2.799, 9.81], [4.502, 5.041, 14.895], [3.633, 7.909, 11.849], [1.291, 9.37, 11.409], [5.368, 9.921, 7.912], [2.938, 5.245, 15.376], [9.968, 2.908, 12.045], [8.421, 7.013, 10.93], [0.792, 3.009, 8.733], [7.914, 2.068, 6.458], [8.447, 5.785, 8.592], [2.76, 0.124, 5.718], [0.438, 2.083, 5.948], [7.773, 5.818, 10.064], [2.792, 8.955, 5.305], [9.387, 5.696, 13.236], [8.954, 1.923, 14.788], [9.667, 6.714, 11.93], [5.911, 3.515, 9.885], [9.778, 0.101, 13.007], [0.823, 3.657, 5.563], [2.959, 9.331, 11.313], [5.9, 0.848, 9.904], [6.16, 6.035, 9.976], [7.726, 2.057, 10.92], [3.078, 3.332, 10.847], [3.788, 9.513, 8.106], [1.086, 4.467, 8.014], [6.609, 2.054, 5.453], [2.963, 7.455, 6.136], [3.711, 4.768, 10.447], [4.731, 3.863, 5.828], [5.942, 1.905, 12.578], [5.079, 4.878, 9.579], [4.02, 1.155, 5.3], [8.214, 5.474, 14.329], [8.284, 4.527, 10.846], [4.754, 0.134, 14.809], [8.201, 5.135, 7.135], [9.337, 1.757, 5.705], [6.716, 5.608, 6.566], [2.5, 3.412, 12.373], [8.079, 3.522, 7.163], [2.84, 0.066, 7.337], [6.01, 0.874, 8.328], [4.196, 2.196, 11.06], [5.057, 2.26, 5.986], [9.622, 5.495, 6.365], [8.961, 3.049, 10.818], [6.04, 2.151, 10.893], [3.342, 8.028, 7.613], [1.396, 0.926, 5.258], [5.08, 5.308, 6.553], [0.304, 9.36, 12.69], [4.399, 7.595, 13.255], [7.493, 1.018, 7.649], [0.477, 6.001, 11.39], [4.769, 3.44, 14.638], [1.676, 6.366, 6.152], [9.934, 10.297, 15.592], [5.973, 9.53, 14.651], [9.855, 2.933, 9.453], [4.261, 6.503, 5.755], [3.4, 9.561, 9.753], [9.79, 8.138, 12.656], [0.707, 5.04, 6.502], [8.964, 0.333, 14.401], [0.707, 1.94, 7.53], [0.545, 4.874, 17.89], [5.08, 1.998, 7.599], [0.428, 3.822, 14.852], [9.069, 4.742, 22.203], [5.569, 10.285, 19.981], [7.418, 10.294, 18.088], [3.817, 2.156, 23.309], [7.317, 2.156, 23.311], [3.755, 4.982, 18.188], [5.566, 6.105, 23.684], [0.506, 1.94, 15.676], [2.092, 10.303, 20.029], [2.032, 7.53, 19.981], [1.898, 3.157, 16.704], [7.147, 6.701, 16.482], [0.313, 8.879, 21.927], [9.07, 3.3, 23.733], [3.817, 8.878, 21.924], [3.837, 10.392, 18.058], [10.31, 1.946, 17.591], [3.821, 6.156, 21.725], [9.05, 2.314, 19.759], [7.534, 6.93, 14.578], [7.312, 8.877, 21.926], [9.062, 9.991, 22.21], [7.315, 6.158, 21.725], [9.063, 0.856, 23.683], [2.039, 4.972, 20.029], [0.438, 6.311, 19.447], [5.565, 9.995, 22.213], [7.322, 3.628, 21.917], [2.066, 3.298, 23.726], [2.24, 8.971, 18.463], [7.264, 5.19, 18.108], [5.574, 3.808, 18.48], [9.168, 5.056, 19.958], [0.318, 6.159, 21.724], [5.57, 4.744, 22.202], [5.566, 0.86, 23.689], [0.314, 7.402, 23.313], [0.993, 7.448, 17.748], [3.816, 7.402, 23.313], [0.131, 9.819, 18.279], [9.061, 8.546, 23.738], [5.584, 5.289, 20.047], [0.302, 8.381, 15.982], [6.056, 8.713, 16.109], [7.557, 6.324, 19.716], [0.316, 2.155, 23.307], [2.065, 6.103, 23.68], [3.82, 3.627, 21.915], [2.066, 0.856, 23.68], [0.313, 0.908, 21.724], [3.537, 8.173, 14.512], [7.322, 1.246, 19.595], [7.312, 7.402, 23.314], [7.373, 10.412, 14.446], [0.158, 1.065, 19.484], [2.065, 9.99, 22.208], [5.561, 9.302, 18.064], [3.668, 6.304, 19.671], [8.536, 5.128, 15.932], [9.223, 7.583, 19.576], [1.917, 2.26, 19.543], [8.97, 10.283, 20.09], [3.823, 0.908, 21.726], [2.065, 8.545, 23.736], [3.826, 1.182, 19.617], [1.16, 9.097, 14.063], [7.313, 0.908, 21.727], [0.318, 3.628, 21.913], [5.562, 8.549, 23.742], [2.069, 4.742, 22.202], [9.066, 6.105, 23.682], [5.568, 3.302, 23.728], [8.915, 8.065, 16.876], [6.808, 7.732, 18.499], [6.796, 2.536, 14.331], [7.274, 4.353, 13.728], [5.744, 8.54, 13.392], [2.089, 1.162, 14.709], [8.903, 9.09, 18.452], [3.983, 2.58, 18.137], [3.819, 1.853, 13.237], [7.1, 2.584, 17.916], [2.075, 9.392, 16.405], [1.242, 5.062, 15.96], [2.356, 3.637, 18.349], [4.646, 6.013, 13.563], [0.636, 4.367, 12.718], [5.52, 5.543, 16.089], [9.004, 3.719, 18.023], [3.297, 10.359, 12.558], [0.53, 6.556, 15.259], [5.61, 2.423, 19.995], [4.091, 7.893, 18.496], [2.822, 9.838, 14.717]]}, "structure_after_r2SCAN": {"cell_angstrom": [10.5, 10.5, 29.0], "elements": "O O Si O O O O O O Si Si O Si Si Si O O O Si O O O Si O O O Si Si O O Si O O O Si O Si O O Si O O O O O Si O Si O Si Si O O Si Si Si O O O O O Si O O O O Si Si O O O O Hf O O Hf Hf O O Hf O O O Hf O O O O O O O O O Hf O O O Hf Hf O O Hf O Hf O O Hf O Hf O Hf O O O Hf O Hf Hf O O O O O Hf Hf O Hf Hf Hf Hf O O O O O O Hf O O O O Hf O O O O Lu O O O Ti O Lu O O Ti Ti O Lu O Lu O O O O Ti", "tags": "0111101110000010111110111110000101101110001000100110001101101110110101012112212111112221121122221122211112222121211112222211211211111122112222221111111111111111111111", "positions_angstrom": [[4.499, 5.243, 8.082], [1.988, 2.816, 9.796], [4.744, 5.39, 14.868], [3.762, 8.139, 11.881], [1.421, 9.63, 11.339], [5.368, 9.921, 7.912], [3.172, 5.669, 15.263], [10.032, 3.117, 12.027], [8.416, 7.17, 10.866], [0.792, 3.009, 8.733], [7.914, 2.068, 6.458], [8.447, 5.785, 8.592], [2.76, 0.124, 5.718], [0.438, 2.083, 5.948], [7.789, 5.919, 10.054], [2.792, 8.955, 5.305], [9.54, 6.039, 13.156], [9.156, 2.314, 14.671], [9.728, 7.015, 11.794], [5.97, 3.596, 9.831], [9.934, 0.418, 12.909], [0.823, 3.657, 5.563], [3.072, 9.531, 11.301], [5.95, 0.915, 9.916], [6.171, 6.115, 9.98], [7.794, 2.149, 10.898], [3.111, 3.398, 10.785], [3.788, 9.513, 8.106], [1.086, 4.467, 8.014], [6.609, 2.054, 5.453], [2.963, 7.455, 6.136], [3.748, 4.839, 10.428], [4.731, 3.863, 5.828], [6.037, 2.212, 12.547], [5.115, 4.949, 9.558], [4.02, 1.155, 5.3], [8.402, 5.828, 14.283], [8.307, 4.652, 10.884], [4.933, 0.535, 14.743], [8.201, 5.135, 7.135], [9.337, 1.757, 5.705], [6.716, 5.608, 6.566], [2.53, 3.57, 12.307], [8.079, 3.522, 7.163], [2.84, 0.066, 7.337], [6.01, 0.874, 8.328], [4.246, 2.292, 11.041], [5.057, 2.26, 5.986], [9.622, 5.495, 6.365], [8.996, 3.178, 10.812], [6.114, 2.26, 10.843], [3.342, 8.028, 7.613], [1.396, 0.926, 5.258], [5.08, 5.308, 6.553], [0.408, 9.643, 12.587], [4.619, 7.938, 13.249], [7.493, 1.018, 7.649], [0.518, 6.307, 11.208], [4.933, 3.789, 14.583], [1.676, 6.366, 6.152], [10.101, 10.697, 15.5], [6.15, 9.952, 14.538], [9.864, 3.0, 9.452], [4.261, 6.503, 5.755], [3.478, 9.662, 9.745], [9.856, 8.462, 12.477], [0.707, 5.04, 6.502], [9.154, 0.729, 14.295], [0.707, 1.94, 7.53], [0.796, 5.417, 17.755], [5.08, 1.998, 7.599], [0.632, 4.226, 14.674], [9.261, 5.413, 22.061], [5.761, 10.928, 19.83], [7.604, 10.915, 17.92], [4.009, 2.826, 23.166], [7.509, 2.827, 23.168], [3.88, 5.618, 18.049], [5.758, 6.775, 23.541], [0.696, 2.379, 15.543], [2.291, 10.941, 19.888], [2.227, 8.154, 19.869], [2.053, 3.622, 16.581], [7.366, 7.237, 16.382], [0.505, 9.549, 21.785], [9.262, 3.97, 23.59], [4.009, 9.548, 21.782], [4.023, 11.014, 17.906], [10.457, 2.482, 17.444], [4.013, 6.827, 21.583], [9.229, 2.946, 19.609], [7.681, 7.283, 14.481], [7.504, 9.547, 21.783], [9.254, 10.661, 22.068], [7.507, 6.828, 21.583], [9.255, 1.527, 23.54], [2.229, 5.597, 19.92], [0.637, 6.907, 19.332], [5.757, 10.665, 22.071], [7.514, 4.298, 21.774], [2.258, 3.968, 23.584], [2.427, 9.569, 18.346], [7.514, 5.834, 18.005], [5.754, 4.494, 18.221], [9.382, 5.692, 19.832], [0.51, 6.829, 21.581], [5.762, 5.415, 22.059], [5.758, 1.53, 23.547], [0.506, 8.072, 23.171], [1.152, 8.013, 17.685], [4.008, 8.073, 23.171], [0.309, 10.405, 18.173], [9.253, 9.216, 23.595], [5.771, 5.924, 19.88], [0.483, 8.806, 15.895], [6.268, 9.147, 16.001], [7.767, 6.974, 19.597], [0.508, 2.825, 23.165], [2.257, 6.773, 23.537], [4.012, 4.297, 21.773], [2.258, 1.526, 23.538], [0.505, 1.578, 21.582], [3.767, 8.523, 14.515], [7.496, 1.906, 19.415], [7.504, 8.072, 23.172], [7.553, 10.828, 14.35], [0.327, 1.679, 19.331], [2.257, 10.66, 22.066], [5.746, 9.917, 17.917], [3.861, 6.926, 19.527], [8.797, 5.586, 15.88], [9.424, 8.222, 19.479], [2.094, 2.878, 19.397], [9.131, 10.918, 19.944], [4.015, 1.578, 21.584], [2.257, 9.216, 23.594], [4.03, 1.822, 19.448], [1.29, 9.39, 13.956], [7.505, 1.578, 21.584], [0.51, 4.298, 21.771], [5.754, 9.219, 23.6], [2.261, 5.412, 22.059], [9.258, 6.775, 23.539], [5.76, 3.972, 23.586], [9.072, 8.536, 16.799], [6.985, 8.385, 18.441], [6.943, 2.834, 14.286], [7.452, 4.677, 13.778], [5.925, 8.947, 13.295], [2.252, 1.514, 14.642], [9.083, 9.696, 18.329], [4.169, 3.222, 17.98], [3.941, 2.187, 13.228], [7.288, 3.222, 17.715], [2.245, 9.822, 16.288], [1.46, 5.466, 15.773], [2.511, 4.243, 18.206], [4.986, 6.388, 13.582], [0.71, 4.652, 12.512], [5.751, 5.798, 16.137], [9.214, 4.344, 17.844], [3.399, 10.572, 12.574], [0.706, 6.979, 15.199], [5.81, 3.074, 19.791], [4.289, 8.521, 18.385], [2.978, 10.172, 14.547]]}, "run_times": ["melt and quench of 2 cells with the learned potential PET-MAD, 64 runs (166 atoms): 2,174 to 5,168 s each on 4 vCPUs (AMD EPYC, Intel Xeon).", "r²SCAN relaxation, 128 runs (166 atoms): 127 to 1,199 s each on 16 vCPUs (AMD EPYC, Intel Xeon).", "HSE06 single point, 3 runs (166 atoms): 508 to 997 s each on 16 vCPUs (AMD EPYC, Intel Xeon)."]}